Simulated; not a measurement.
{"material": "amorphous SiO₂/largely crystalline HfO₂ with an oxide layer of 75% P and 25% Nd", "family": "dipole layers between amorphous silica and largely crystalline hafnia", "design": {"dopant": "P", "codopant": "Nd", "share": 25}, "added_cations_1e14_per_cm2": {"Nd": 1.81, "P": 5.44}, "method": "Learned potentials made this structure. NEP89 quenched the two films, and PET-MAD relaxed them, and then, with every mass set to 25 u, melted the middle of the stack at 5000 K, held it at 3200 K for 4.5 ps, cooled it to 1400 K in 9 ps and then to 100 K, and relaxed it. r²SCAN in our DFT code at 500 eV (PAW, Γ point, dipole correction) then relaxed it for up to 12 steps, towards 0.12 eV/Å. Atoms tagged 0 stayed where the potentials put them, and those tagged 2 moved as one body. The undoped stacks' and crystalline oxides' values were calculated beforehand in our DFT code, with the same PAW files. A threshold shift is the vacuum step of a blank, which is the same stack with a layer of HfO₂, less this stack's. The learned potential is poor for open 4f shells, so it melted La in place of Nd, and only the DFT relaxation tells the two apart. There Nd is trivalent, with its 4f electrons held in the core, so their levels are left out of the gap. In trials with P alone, no chain of bonds joined the silica to the hafnia in 3 of 16 cells. The shift of such a cell is that of two separate faces with the oxide between them, and not of a bonded gate stack.", "check_against_measurements": "This method missed its check: for six elements, differences between mean shifts were 0.32 V off, where 0.25 was allowed and predicting no change gives 0.44. That supports a large change's direction, and not its size. The other quantities are unchecked. No measured shift was compared for Nd. No measured shift was compared for P.", "limits": "There is no silicon channel, gate metal or fixed charge, and the layer was put at the interface by hand. The potentials have no explicit long-range electrostatics. PET-MAD's energies favour large dipoles more than r²SCAN's do, so it probably exaggerates differences between layers. The slab's free faces can set its gap. The melt's height is fixed by an assumed volume for each oxide, which the added thickness mostly repeats.", "note": "This is one small glass. Its step scatters from glass to glass by 0.6 to 1.2 V, depending on the layer, so only the mean of many is a prediction. A state's shares are as our DFT code divides it among the atoms, and another division would give other shares.", "caution": "Some of these results are doubtful; see the notes after them.", "zero_of_the_shifts": "The blank only adds HfO₂ to HfO₂, which should shift nothing, yet its vacuum step lies 0.26 ± 0.05 V from that of the stack with no layer, for an unknown cause. So the zero of these shifts is unsure by about that much, and those from the blank were mostly more negative than the measured ones.", "threshold_shift_of_all_cells_V": {"mean": -0.706, "standard_error": 0.099, "cells": 126, "mean_from_the_stack_with_no_layer": -0.432}, "r2SCAN": {"vacuum_step_hafnia_less_silica_eV": -1.172, "slab_gap_eV": 4.384, "highest_filled_state_shares": {"Si": 0.0, "O": 0.95, "Hf": 0.05, "P": 0.0, "Nd": 0.0}, "lowest_empty_state_shares": {"Si": 0.0, "O": 0.4, "Hf": 0.52, "P": 0.0, "Nd": 0.07}, "threshold_shift_V": 0.551, "largest_force_left_eV_per_angstrom": 0.119, "dopants": {"Nd": {"effective_coordination_number": 5.17, "oxygen_bond_angstrom": 2.386, "share_of_its_oxygens_on_Si": 0.17, "share_of_its_oxygens_on_Hf": 0.5}, "P": {"effective_coordination_number": 3.95, "oxygen_bond_angstrom": 1.537, "share_of_its_oxygens_on_Si": 0.17, "share_of_its_oxygens_on_Hf": 0.67}}, "Si_O_Si_bridges": 45, "oxygens_on_one_Si": 6, "O_O_bonds": 0}, "structure_from_the_learned_potentials": {"cell_angstrom": [10.5, 10.5, 30.0], "elements": "Si O O Si Si O O O O Si O O O Si O Si O Si O O O O Si O Si Si Si Si O O Si O O O Si Si Si Si O O O O Si O O O Si O O O O O O O O Si O O O O O O O O O Si O Si O Si O Si O O O Hf O O Hf O Hf Hf Hf O O Hf Hf O Hf O O O Hf O Hf O O O O O Hf Hf O O Hf O Hf O O O O O O Hf Hf O O Hf O O O O O Hf O Hf O O O Hf O Hf O O O Hf Hf O O Hf O O O O O O P O P P O O Nd P O O O O O O O O O O O O Nd P P O", "tags": "01111010111010101101110001110011001101001000010100111111110111100010000121221121212121122221121111212221221111211112212212112222221221121211212111111111111111111111111111", "positions_angstrom": [[6.169, 8.598, 8.4], [0.618, 0.133, 11.292], [9.785, 3.135, 9.676], [9.735, 10.076, 10.759], [7.754, 6.185, 11.618], [3.147, 6.063, 6.641], [2.481, 5.275, 11.331], [7.966, 6.501, 5.897], [5.558, 7.994, 9.744], [7.488, 9.902, 12.911], [9.459, 4.879, 15.034], [3.481, 0.656, 8.06], [5.969, 3.114, 13.887], [1.668, 5.991, 7.331], [6.323, 9.318, 11.962], [1.436, 3.488, 6.031], [2.173, 9.425, 13.064], [1.667, 0.338, 12.463], [7.749, 8.847, 8.591], [0.918, 5.33, 13.494], [4.999, 1.153, 10.083], [1.529, 7.618, 11.251], [9.06, 3.06, 6.377], [9.16, 4.525, 7.022], [2.323, 1.757, 8.248], [9.54, 4.256, 10.778], [4.359, 2.988, 13.423], [1.507, 6.237, 10.385], [2.502, 4.258, 5.018], [5.231, 5.897, 5.24], [8.844, 7.902, 9.269], [7.998, 4.804, 10.782], [0.892, 1.212, 8.77], [1.892, 6.64, 8.81], [5.581, 8.031, 11.353], [9.848, 5.019, 13.443], [6.396, 6.218, 6.384], [2.636, 8.053, 12.372], [6.425, 4.864, 7.322], [9.197, 1.808, 7.41], [8.757, 6.121, 12.912], [5.918, 7.503, 7.24], [6.14, 3.351, 6.745], [2.119, 2.193, 6.696], [5.834, 2.175, 7.814], [2.928, 2.672, 9.498], [3.899, 4.96, 5.668], [4.042, 8.263, 11.669], [10.445, 3.09, 5.437], [4.702, 3.563, 5.996], [2.89, 6.867, 13.441], [2.847, 1.097, 11.692], [0.058, 5.494, 10.428], [9.758, 3.797, 12.349], [6.221, 6.627, 11.957], [3.782, 2.006, 10.749], [4.448, 3.024, 11.798], [9.028, 0.694, 9.82], [7.493, 2.953, 5.862], [3.413, 4.287, 13.725], [8.221, 7.353, 10.636], [10.06, 8.827, 9.768], [0.902, 1.118, 13.674], [9.209, 6.753, 8.228], [0.376, 6.528, 6.41], [5.028, 0.92, 8.479], [8.851, 9.76, 12.062], [9.854, 1.72, 8.893], [5.696, 10.062, 7.979], [9.309, 6.097, 6.78], [1.32, 4.409, 7.391], [2.456, 5.37, 12.992], [7.379, 10.17, 23.164], [1.423, 7.674, 19.23], [2.125, 2.434, 24.929], [5.629, 3.806, 23.454], [8.911, 9.083, 21.157], [9.09, 6.416, 20.856], [3.881, 6.389, 24.557], [2.125, 8.79, 21.3], [2.129, 3.804, 23.456], [4.222, 0.526, 15.902], [9.128, 9.056, 23.457], [5.673, 1.06, 20.875], [5.632, 5.244, 24.98], [7.327, 2.182, 20.896], [1.897, 5.854, 18.234], [7.377, 7.644, 22.973], [0.381, 6.391, 24.557], [0.376, 7.643, 22.972], [9.129, 7.685, 24.93], [5.564, 6.219, 21.08], [0.619, 6.938, 20.967], [5.63, 10.494, 24.98], [5.555, 4.71, 19.633], [7.824, 0.398, 19.597], [3.691, 5.732, 19.4], [4.438, 8.226, 18.752], [2.126, 7.684, 24.932], [5.687, 0.049, 17.6], [2.128, 9.055, 23.458], [7.38, 6.391, 24.556], [3.874, 7.643, 22.973], [5.58, 8.739, 21.25], [0.379, 1.141, 24.554], [0.379, 10.168, 23.166], [0.434, 2.601, 20.844], [3.033, 7.047, 17.008], [9.38, 1.052, 21.223], [7.3, 3.321, 19.29], [0.375, 2.392, 22.97], [10.074, 2.857, 19.067], [10.245, 10.108, 19.284], [8.942, 4.731, 19.532], [7.249, 7.377, 20.69], [9.129, 10.494, 24.98], [3.872, 2.392, 22.971], [1.872, 9.757, 19.551], [0.38, 4.92, 23.167], [2.13, 10.493, 24.981], [2.207, 3.373, 21.348], [5.626, 2.436, 24.926], [7.12, 8.504, 19.037], [3.822, 7.212, 20.857], [2.132, 5.243, 24.982], [3.879, 1.142, 24.555], [9.126, 2.436, 24.926], [3.879, 4.919, 23.167], [5.626, 7.685, 24.928], [9.129, 3.806, 23.454], [4.053, 2.966, 19.304], [7.38, 1.142, 24.553], [3.878, 10.168, 23.167], [7.212, 5.832, 19.269], [0.817, 2.376, 15.837], [5.628, 9.056, 23.456], [3.661, 1.828, 20.92], [7.374, 2.395, 22.97], [5.693, 3.548, 21.323], [5.705, 9.981, 19.493], [9.13, 5.244, 24.98], [9.069, 3.636, 21.329], [7.38, 4.921, 23.164], [1.668, 1.06, 20.53], [2.656, 9.493, 17.651], [2.259, 6.172, 21.552], [9.118, 10.348, 20.286], [8.113, 2.456, 14.96], [0.917, 0.964, 15.254], [6.882, 1.911, 14.315], [7.189, 1.055, 13.046], [3.811, 2.052, 17.028], [7.182, 8.889, 16.51], [3.849, 3.351, 17.79], [10.183, 0.22, 15.783], [6.155, 0.971, 15.294], [8.603, 6.931, 16.315], [0.444, 6.028, 16.746], [2.499, 4.024, 17.607], [7.51, 9.212, 14.347], [0.483, 5.277, 19.624], [8.985, 4.668, 17.397], [4.553, 8.826, 16.186], [5.058, 4.232, 17.554], [3.901, 1.674, 14.209], [3.72, 0.052, 19.836], [9.324, 2.202, 16.982], [9.495, 5.719, 16.373], [3.671, 8.361, 17.383], [2.224, 0.251, 15.574]]}, "structure_after_r2SCAN": {"cell_angstrom": [10.5, 10.5, 30.0], "elements": "Si O O Si Si O O O O Si O O O Si O Si O Si O O O O Si O Si Si Si Si O O Si O O O Si Si Si Si O O O O Si O O O Si O O O O O O O O Si O O O O O O O O O Si O Si O Si O Si O O O Hf O O Hf O Hf Hf Hf O O Hf Hf O Hf O O O Hf O Hf O O O O O Hf Hf O O Hf O Hf O O O O O O Hf Hf O O Hf O O O O O Hf O Hf O O O Hf O Hf O O O Hf Hf O O Hf O O O O O O P O P P O O Nd P O O O O O O O O O O O O Nd P P O", "tags": "01111010111010101101110001110011001101001000010100111111110111100010000121221121212121122221121111212221221111211112212212112222221221121211212111111111111111111111111111", "positions_angstrom": [[6.169, 8.598, 8.4], [0.706, 0.116, 11.189], [9.792, 3.143, 9.682], [9.79, 10.078, 10.731], [7.79, 6.237, 11.612], [3.147, 6.063, 6.641], [2.518, 5.33, 11.323], [7.966, 6.501, 5.897], [5.553, 7.985, 9.738], [7.538, 10.006, 12.831], [9.471, 5.061, 15.033], [3.481, 0.656, 8.06], [6.096, 3.271, 13.721], [1.668, 5.991, 7.331], [6.424, 9.406, 11.829], [1.436, 3.488, 6.031], [2.208, 9.511, 13.036], [1.705, 0.399, 12.384], [7.749, 8.847, 8.591], [0.972, 5.358, 13.496], [5.002, 1.173, 10.074], [1.595, 7.675, 11.226], [9.06, 3.06, 6.377], [9.16, 4.525, 7.022], [2.323, 1.757, 8.248], [9.563, 4.284, 10.774], [4.487, 3.143, 13.278], [1.53, 6.277, 10.388], [2.502, 4.258, 5.018], [5.231, 5.897, 5.24], [8.863, 7.92, 9.251], [8.022, 4.846, 10.788], [0.892, 1.212, 8.77], [1.892, 6.64, 8.81], [5.634, 8.095, 11.344], [9.898, 5.093, 13.418], [6.396, 6.218, 6.384], [2.681, 8.132, 12.364], [6.425, 4.864, 7.322], [9.197, 1.808, 7.41], [8.824, 6.198, 12.88], [5.918, 7.503, 7.24], [6.14, 3.351, 6.745], [2.119, 2.193, 6.696], [5.834, 2.175, 7.814], [2.947, 2.72, 9.44], [3.899, 4.96, 5.668], [4.116, 8.358, 11.726], [10.445, 3.09, 5.437], [4.702, 3.563, 5.996], [2.899, 6.946, 13.436], [2.869, 1.215, 11.656], [0.085, 5.525, 10.434], [9.788, 3.85, 12.353], [6.271, 6.702, 11.974], [3.811, 2.088, 10.698], [4.507, 3.169, 11.657], [9.039, 0.692, 9.82], [7.493, 2.953, 5.862], [3.539, 4.408, 13.665], [8.26, 7.393, 10.628], [10.092, 8.838, 9.72], [0.879, 1.214, 13.525], [9.209, 6.753, 8.228], [0.376, 6.528, 6.41], [5.028, 0.92, 8.479], [8.949, 9.798, 12.071], [9.854, 1.72, 8.893], [5.696, 10.062, 7.979], [9.309, 6.097, 6.78], [1.32, 4.409, 7.391], [2.506, 5.444, 12.979], [7.218, 10.62, 23.011], [1.29, 8.074, 19.108], [1.965, 2.884, 24.777], [5.469, 4.256, 23.301], [8.748, 9.511, 21.031], [8.925, 6.836, 20.721], [3.72, 6.839, 24.404], [1.965, 9.236, 21.15], [1.968, 4.254, 23.304], [4.282, 0.893, 15.819], [8.968, 9.506, 23.304], [5.511, 1.494, 20.749], [5.471, 5.694, 24.828], [7.176, 2.6, 20.752], [1.767, 6.249, 18.14], [7.217, 8.094, 22.82], [0.22, 6.841, 24.404], [0.216, 8.093, 22.82], [8.968, 8.135, 24.777], [5.399, 6.646, 20.941], [0.453, 7.359, 20.832], [5.47, 10.944, 24.827], [5.4, 5.141, 19.5], [7.65, 0.802, 19.508], [3.497, 6.127, 19.305], [4.284, 8.619, 18.668], [1.966, 8.134, 24.779], [5.548, 0.444, 17.492], [1.968, 9.505, 23.305], [7.22, 6.841, 24.403], [3.713, 8.093, 22.821], [5.439, 9.171, 21.112], [0.219, 1.591, 24.402], [0.218, 10.618, 23.014], [0.285, 3.039, 20.664], [2.904, 7.428, 16.901], [9.239, 1.485, 21.081], [7.12, 3.776, 19.19], [0.215, 2.842, 22.818], [9.921, 3.266, 18.884], [10.089, 10.501, 19.17], [8.765, 5.153, 19.407], [7.094, 7.803, 20.551], [8.968, 10.944, 24.827], [3.712, 2.842, 22.818], [1.726, 10.187, 19.404], [0.22, 5.37, 23.014], [1.969, 10.943, 24.828], [2.062, 3.816, 21.18], [5.466, 2.886, 24.773], [6.977, 8.918, 18.889], [3.655, 7.632, 20.729], [1.971, 5.693, 24.829], [3.719, 1.592, 24.402], [8.966, 2.886, 24.773], [3.719, 5.369, 23.014], [5.466, 8.135, 24.775], [8.969, 4.256, 23.302], [3.957, 3.347, 19.074], [7.219, 1.592, 24.4], [3.718, 10.618, 23.014], [7.05, 6.274, 19.137], [1.029, 2.811, 15.429], [5.468, 9.506, 23.303], [3.52, 2.294, 20.75], [7.214, 2.845, 22.817], [5.486, 3.962, 21.177], [5.555, 10.407, 19.392], [8.97, 5.694, 24.827], [8.914, 4.058, 21.181], [7.22, 5.371, 23.012], [1.525, 1.517, 20.332], [2.531, 9.867, 17.526], [2.089, 6.614, 21.444], [8.965, 10.775, 20.157], [8.233, 2.631, 14.765], [1.018, 1.314, 15.094], [6.99, 2.059, 14.174], [7.261, 1.168, 12.923], [3.856, 2.594, 16.697], [6.983, 9.168, 16.425], [3.759, 3.813, 17.579], [10.306, 0.739, 15.824], [6.274, 1.182, 15.216], [8.47, 7.281, 16.037], [0.309, 6.459, 16.633], [2.362, 4.412, 17.446], [7.464, 9.383, 14.281], [0.329, 5.678, 19.506], [8.822, 5.137, 17.308], [4.489, 9.154, 16.115], [4.909, 4.786, 17.412], [4.06, 1.8, 14.012], [3.572, 0.491, 19.692], [9.598, 2.892, 16.612], [9.379, 6.115, 16.249], [3.543, 8.735, 17.285], [2.304, 0.592, 15.437]]}, "notes_on_the_results": {"known_limit": "Where our DFT code holds a lanthanide's 4f shell in the core, it uses pslibrary's PAW files with an added f projector. That projector was set by agreement with VASP, so a repeat in VASP isn't wholly independent. "}, "run_times": ["melt and quench of 2 cells with the learned potential PET-MAD, 64 runs (170 atoms): 2,519 to 5,143 s each on 4 vCPUs (AMD EPYC, Intel Xeon).", "r²SCAN relaxation in our DFT code, 127 runs (170 atoms): 147 to 1,183 s each on 16 vCPUs (AMD EPYC, Intel Xeon).", "HSE06 single point in our DFT code, 4 runs (170 atoms): 701 to 963 s each on 16 vCPUs (Intel Xeon).", "r²SCAN relaxation in our DFT code (170 atoms): 905 s on 16 vCPUs (Intel Xeon)."]}